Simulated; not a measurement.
{"formula": "SrCuAu11", "space_group": "C2/m", "property": "electric field gradients and quadrupole couplings", "method": {"name": "r²SCAN", "program": "dft", "known_error": "These runs use's own PAW data, which differ from the ground state's."}, "notes": ["The gradients are for atoms at rest. Vzz is the tensor's principal value of largest size. A coupling is the size of eQVzz/h, for the isotope's tabulated quadrupole moment Q (Stone, IAEA, INDC(NDS)-0833, 2021). A site's number counts its element's sites in the structure's order.", "Spin–orbit coupling is left out, which can move the gradients at and beside Au. In our tests it moved some heavy elements' by next to nothing, and Bi's in Bi₂Se₃ by over half."], "caution": "Some of these results are doubtful; see the notes after them.", "structure": {"cell": {"a": 5.583, "b": 13.335, "c": 7.089, "beta": 111.87}, "sites": [["Sr", "2a", 0, 0, 0], ["Cu", "2d", 0, 0.5, 0.5], ["Au", "2c", 0, 0, 0.5], ["Au", "4e", 0.25, 0.25, 0], ["Au", "8j", 0.099, 0.3936, 0.2217], ["Au", "8j", 0.1887, 0.1698, 0.3553]], "relaxed_in": "r²SCAN", "starting_structure": "a calculated one from the Alexandria database"}, "values": {"sites": {"Sr": {"Vzz_1e21_V_per_m2": 0.46, "asymmetry": 0.66, "isotope": "87Sr", "quadrupole_coupling_size_MHz": 3.43, "highest_NQR_line_MHz": 0.551}, "Cu": {"Vzz_1e21_V_per_m2": 2.99, "asymmetry": 0.76, "isotope": "63Cu", "quadrupole_coupling_size_MHz": 15.9, "highest_NQR_line_MHz": 8.67}, "Au1": {"Vzz_1e21_V_per_m2": 18.7, "asymmetry": 0.69, "Vzz_axis": "at 73° to its shortest bond (to Au)", "isotope": "197Au", "quadrupole_coupling_size_MHz": 247, "highest_NQR_line_MHz": 133}, "Au2": {"Vzz_1e21_V_per_m2": -18.3, "asymmetry": 0.9, "Vzz_axis": "at 41° to its shortest bond (to Au)", "isotope": "197Au", "quadrupole_coupling_size_MHz": 242, "highest_NQR_line_MHz": 136}, "Au3": {"Vzz_1e21_V_per_m2": -21.0, "asymmetry": 0.28, "Vzz_axis": "at 35° to its shortest bond (to Cu)", "isotope": "197Au", "quadrupole_coupling_size_MHz": 277, "highest_NQR_line_MHz": 140}, "Au4": {"Vzz_1e21_V_per_m2": -12.2, "asymmetry": 0.87, "Vzz_axis": "at 48° to its shortest bond (to Cu)", "isotope": "197Au", "quadrupole_coupling_size_MHz": 162, "highest_NQR_line_MHz": 90.6}}}, "ground_state": {"method": "r²SCAN", "program": "dft", "energy_above_hull_meV_per_atom": 10, "magnetic_order": "none"}, "notes_on_the_results": {"notes": ["By Löwdin's projections in the DFT code, Au1's d orbitals hold 9.72 electrons, and dxy + dx²−y² − (dxz + dyz)/2 − dz² is −0.02, with z along the axis of Vzz; Au2's d orbitals hold 9.73 electrons, and dxy + dx²−y² − (dxz + dyz)/2 − dz² is +0.03, with z along the axis of Vzz; Au3's d orbitals hold 9.75 electrons, and dxy + dx²−y² − (dxz + dyz)/2 − dz² is +0.03, with z along the axis of Vzz. These counts move charge from anions to cations, so they compare only between sites with like neighbours, and to about 0.03 electron. A positive imbalance makes Vzz more positive, but uneven p orbitals, which aren't counted, often outweigh it.", "The gradient at Au1, Au2, Au3 and Au4 is less sure than the known error says. Those of linear gold(I) were 11 to 38% too small, and those of square-planar gold(III) up to 1.9 mm/s off, most of all where the measured one is near zero.", "At Sr and Cu, a coarser mesh of k-points may change the gradient by up to a quarter, or by 0.04 × 10²¹ V/m² where it is small.", "Where the asymmetry is near 1, Vzz's sign and axis say little."]}, "run_times": {"this_property": ["r²SCAN single point with electric field gradients (13 atoms, 864 k-points): 51 s on 16 vCPUs (Intel Xeon).", "r²SCAN single point with electric field gradients on a coarser k-mesh as a check (13 atoms, 420 k-points): 2.0 min on 4 vCPUs (Intel Xeon).", "r²SCAN single point (13 atoms, 420 k-points): 44 s on 16 vCPUs (AMD EPYC).", "Together these used 33 vCPU-minutes."]}}